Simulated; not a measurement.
{"title": "SiCl₄(g) → SiCl₃* + Cl*, at the two atoms of one dimer (bare Ge and bare Sn) on otherwise H-covered Ge(001)-2×1", "sort": "dissociative adsorption", "process": "epitaxy on Ge from the vapour, or its doping, pretreatment or contamination", "equation": "SiCl₄(g) → SiCl₃* + Cl*", "surface": "H-covered Ge(001)-2×1: rows of dimers, eight to a cell. Each dangling bond bears H, except at the reacting site. The site is the two atoms of one dimer (Ge and Sn), which are bare. What it costs to uncover a site isn't counted. In the equation, * marks a group on the surface.", "molecules": ["silicon tetrachloride"], "series": [{"series": "dissociative adsorption, as the site's atoms change (reaction: SiCl₄(g) → SiCl₃* + Cl*; crystal: Ge; face: (001)-2×1; cover of the other sites: H; site: the two atoms of one dimer)", "what_changes": "the site's atoms", "here": "at the two atoms of one dimer (bare Ge and bare Sn)"}, {"series": "dissociative adsorption, as the reaction changes (crystal: Ge; face: (001)-2×1; cover of the other sites: H; at the two atoms of one dimer (bare Ge and bare Sn))", "what_changes": "the reaction", "here": "SiCl₄(g) → SiCl₃* + Cl*"}, {"series": "dissociative adsorption, as the site changes (reaction: SiCl₄(g) → SiCl₃* + Cl*; crystal: Ge; face: (001)-2×1; cover of the other sites: H; site's atoms: Ge and Sn)", "what_changes": "the site", "here": "at the two atoms of one dimer (bare Ge and bare Sn)"}], "method": {"slab": "The slab has 7 atomic layers, and was built at the bulk's r²SCAN+rVV10 lattice constants. Its lowest two layers are held, as is the underside's ending of H. The top's reconstruction and cover were chosen, and weren't tested against others. For this record DFT relaxed all but the 64 held atoms of the slab's 158 (SnGe₁₁₁H₄₆), in a periodic cell of 16.00 by 16.00 Å at 90° (2.56 nm²) that is 27.5 Å high.", "dft": "Plane-wave PAW DFT in our DFT code, with a cutoff of 510 eV (around which the plane waves fade out), the single k-point (0.25, 0.25), Gaussian smearing of 0.02 eV and a dipole correction. Each gas is one molecule in a box, at the same cutoff. Structures were converged on r²SCAN+rVV10's own forces, to 0.03 eV/Å unless a doubt says otherwise, by our optimiser, in which a learned potential only chooses the next point. Each energy is then a single point with a search for lower electronic states, magnetic ones included. The values in HSE06-D3(BJ), rev-vdW-DF2 and RPBE are such single points on r²SCAN+rVV10's structures, and not those methods' own minima or saddles. RPBE has no dispersion term, so can put a state that dispersion binds, as it does a large adsorbed molecule, far too high.", "search": "Paths were searched with the potential PET-MAD (PET-MAD-S 1.6, learned from r²SCAN without spin), with D3(BJ) added. From 2 choices of reacting atoms it relaxed 105 poses with the bonds half made, tried to climb from 16 of them to saddles, and drove the bonds from 10 other starts, and found 10 paths, repeats included. The choices were of these sorts: SiCl₃ goes to the Ge atom and Cl to the Sn atom; SiCl₃ goes to the Sn atom and Cl to the Ge atom. 2 of the lowest paths were then tried in DFT. The record gives one that runs downhill from the gas if there is one, and otherwise the lowest, preferring those without side reactions. Each saddle has a negative curvature in DFT, and was followed down on both sides. A lower path, or another reaction altogether, may exist. Any barrier between the gas and the path's start wasn't searched for in DFT.", "clusters": "A value “on a cluster” is the slab's in HSE06-D3(BJ), plus the named method's less HSE06-D3(BJ)'s on H12Cl4Ge8SiSn, which is cut from each structure around the reacting atoms, with H on its 12 cut bonds. A gas is its own cluster. Those runs are our DFT code's, all-electron and scalar-relativistic, with the functionals in x2c-TZVPPall with added diffuse functions, and with no counterpoise correction. Whatever the cluster leaves out, such as most of a molecule's binding by dispersion, stays the hybrid's. As a test of the cut, the change from r²SCAN+rVV10 to HSE06-D3(BJ) in the barrier differs by 0.06 eV between cluster and slab, or 9% of that value.", "zero_point_terms": "They are harmonic, from the vibrations of 11 atoms at and around the reacting bonds, with all the others held. Each is for r²SCAN+rVV10's own states, and needn't suit a method whose value is between others.", "warnings": "The optimiser's points go through the program's interface for dynamics, which can warn of a trajectory's energy whenever the search jumps to an unrelated structure. A real change of electronic state at a given structure shows against its single point, and is then listed as a doubt."}, "known_errors": ["This sort of step missed our check against measurements. Against 3 measured activation energies of hydrides' and HCl's sticking on Si(001) and Ge(001), with zero-point terms added and the lowest of our mechanisms for each, r²SCAN+rVV10 was off by 0.33 eV on average (98% of their mean size), and too low in each. On the same structures the error was 0.26 eV (77%) in HSE06-D3(BJ), 0.21 eV (62%) in rev-vdW-DF2, 0.19 eV (57%) in RPBE. An apparent activation energy of sticking is only a rough measure of the saddle's energy from the gas.", "In 94 random steps of this kind, a second search with two to four times the tries found a path more than 0.1 eV lower, or one with no barrier, in 6, where barriers averaged 1.0 eV. Six slower ones hadn't ended, and neither search can find a mechanism that wasn't among its routes.", "On our structures, mostly of non-metals, VASP's single points repeated 133 of r²SCAN+rVV10's barriers to 0.008 eV on average (1% of their mean size), and 159 reaction energies to 0.012 eV (1%). A finer k-mesh moved such values by under 0.01 eV on average (under 1%), and by 0.17 eV at most.", "Energies are electronic ones, extrapolated to no smearing, with no zero-point, thermal or entropy terms and no spin–orbit coupling. They hold for this slab and coverage, and the slab's size wasn't varied for this case."], "doubts": ["Some of these results are doubtful; see the notes after them."], "reacting_bonds": {"site_and_mechanism": "SiCl₃ goes to the Sn atom and Cl to the Ge atom", "bonds_to_form": ["Si159–Sn12", "Cl160–Ge11"], "bonds_to_break": ["Si159–Cl160"]}, "outcome": "One saddle was found on the path.", "values": [{"quantity": "barrier"}, {"quantity": "saddle's energy from the gas"}, {"quantity": "reverse barrier"}, {"quantity": "largest rise"}, {"quantity": "adsorption energy", "definition": "The energy of the adsorbed complex less that of the reactants apart. It's negative where the gas binds, before it reacts. Only places near the reacting sites were searched.", "eV": {"r²SCAN+rVV10": -0.44, "HSE06-D3(BJ)": -0.63, "rev-vdW-DF2": -0.4, "RPBE": 0.31, "ωB97M-V on a cluster": -0.6}, "agreement": "The slab's 3 methods with dispersion agree on the sign, and span 0.23 eV, or 52% of r²SCAN+rVV10's value. RPBE, without dispersion, has the opposite sign to r²SCAN+rVV10.", "zero_point_term_to_add_eV": {"r²SCAN+rVV10": 0.01}}, {"quantity": "reaction energy", "definition": "The energy of the path's end less that of the reactants apart. It's negative where the step releases energy. The product is the minimum in which this path ends, and may not be the lowest.", "eV": {"r²SCAN+rVV10": -1.44, "HSE06-D3(BJ)": -1.71, "rev-vdW-DF2": -1.15, "RPBE": -0.48, "ωB97M-V on a cluster": -1.62}, "agreement": "The slab's 3 methods with dispersion agree on the sign, and span 0.56 eV, or 39% of r²SCAN+rVV10's value. RPBE, without dispersion, has the same sign as r²SCAN+rVV10.", "zero_point_term_to_add_eV": {"r²SCAN+rVV10": 0.01}}, {"quantity": "reaction energy to the lowest product found", "definition": "The same equation's energy, to the lowest product of a separate search over sites and conformers, which a learned potential proposed and DFT relaxed. No path to that product was calculated. This case's series take this value. Its route or site, before it relaxed: SiCl₃ goes to the Ge atom and Cl to the Sn atom. In it Ge11 is bonded to Si159, Ge27, Ge23 and Sn12; Sn12 is bonded to Cl160, Ge24, Ge28 and Ge11; Si159 is bonded to Cl162, Cl161, Cl163 and Ge11; Cl160 is bonded to Sn12.", "eV": {"r²SCAN+rVV10": -1.69, "HSE06-D3(BJ)": -1.93, "rev-vdW-DF2": -1.34, "RPBE": -0.55}, "agreement": "The slab's 3 methods with dispersion agree on the sign, and span 0.59 eV, or 35% of r²SCAN+rVV10's value. RPBE, without dispersion, has the same sign as r²SCAN+rVV10."}], "states": {"about": "All of these are r²SCAN+rVV10's, unless a key names another method. An atom's number is its place in the cell, and a bonded neighbour is any atom within about 1.3 times the sum of the covalent radii, which at a saddle can be a mere contact. Energies count from the surface before the step, with any arriving gas far away. An imaginary wavenumber is from DFT's curvature along a direction that the optimiser's model gave, so its size is a lower limit. Bader's charges are left out where their basins were doubtful, and on a slab with covalent bonds between like atoms, where their signs can mislead. Löwdin's are on another scale, and are too positive by the electrons that their orbitals miss, as their mean shows. A slab's gap and edges are those of the whole thin slab at its k-points, surface states and underside included, so they aren't the material's own. Those points omit Γ, so they can overstate even the slab's gap, and serve only to compare states. Where a molecule has no bound empty level, its LUMO is a state of its box. The dipole is the whole cell's, and is positive where its positive end is on top.", "in_order": [{"state": "the surface before the step", "is": "a minimum", "bonded_neighbours_Å": {"Ge11": "Ge23 2.43, Ge27 2.43, Sn12 2.73", "Sn12": "Ge28 2.71, Ge24 2.71, Ge11 2.73"}, "loewdin_charges_e": {"Ge11": 0.16, "Sn12": 0.08, "mean of all atoms": 0.03}, "gap_eV": {"r²SCAN+rVV10": 1.05, "HSE06-D3(BJ)": 1.43}, "band_edges_from_the_vacuum_eV": {"r²SCAN+rVV10": {"highest_filled": -5.06, "lowest_empty": -4.02}, "HSE06-D3(BJ)": {"highest_filled": -5.22, "lowest_empty": -3.79}}, "dipole_e_Å": 0.17}, {"state": "the arriving gas", "is": "a molecule of SiCl₄", "lengths_Å": {"Si159–Cl160": 2.02}, "bonded_neighbours_Å": {"Si159": "Cl160 2.02, Cl161 2.02, Cl162 2.02, Cl163 2.02", "Cl160": "Si159 2.02"}, "loewdin_charges_e": {"Si159": 1.19, "Cl160": -0.2, "mean of all atoms": 0.08}, "homo_lumo_gap_eV": {"r²SCAN+rVV10": 7.08, "HSE06-D3(BJ)": 7.89}}, {"state": "the adsorbed complex", "is": "a minimum off the path, the lowest that was found with the gas whole, which may lie at another site", "energy_eV": -0.44, "lengths_Å": {"Si159–Cl160": 2.02, "Cl163–Ge11": 3.16, "Cl163–Ge23": 3.82}, "bonded_neighbours_Å": {"Ge11": "Ge23 2.44, Ge27 2.44, Sn12 2.75", "Ge23": "Ge11 2.44, Ge7 2.45, Ge39 2.47, Ge38 2.47", "Si159": "Cl161 2.02, Cl162 2.02, Cl160 2.02, Cl163 2.04", "Cl160": "Si159 2.02", "Cl163": "Si159 2.04"}, "loewdin_charges_e": {"Ge11": 0.15, "Ge23": -0.02, "Si159": 1.17, "Cl160": -0.18, "Cl163": -0.17, "mean of all atoms": 0.03}, "gap_eV": {"r²SCAN+rVV10": 1.2, "HSE06-D3(BJ)": 1.59}, "dipole_e_Å": 0.34}, {"state": "the path's start", "is": "a minimum", "energy_eV": -0.4, "lengths_Å": {"Si159–Sn12": 4.54, "Cl160–Ge11": 3.11, "Si159–Cl160": 2.04}}, {"state": "the saddle", "is": "a saddle", "energy_eV": 0.26, "lengths_Å": {"Si159–Sn12": 3.08, "Cl160–Ge11": 2.52, "Si159–Cl160": 2.19}, "angles_deg": {"Cl160–Si159–Sn12": 84, "Si159–Cl160–Ge11": 106}, "imaginary_wavenumber_per_cm": 81, "bonded_neighbours_Å": {"Ge11": "Ge23 2.43, Ge27 2.43, Cl160 2.52, Sn12 2.67", "Sn12": "Ge28 2.66, Ge24 2.67, Ge11 2.67, Si159 3.08", "Si159": "Cl162 2.06, Cl163 2.06, Cl161 2.08, Cl160 2.19, Sn12 3.08", "Cl160": "Si159 2.19, Ge11 2.52"}, "loewdin_charges_e": {"Ge11": 0.15, "Sn12": 0.08, "Si159": 1.02, "Cl160": -0.1, "mean of all atoms": 0.03}, "gap_eV": {"r²SCAN+rVV10": 1.75, "HSE06-D3(BJ)": 2.14}, "dipole_e_Å": -0.14}, {"state": "the path's end", "is": "a minimum", "energy_eV": -1.44, "lengths_Å": {"Si159–Sn12": 2.57, "Cl160–Ge11": 2.19, "Si159–Cl160": 4.89}, "bonded_neighbours_Å": {"Ge11": "Cl160 2.19, Ge27 2.45, Ge23 2.45, Sn12 2.69", "Sn12": "Si159 2.57, Ge28 2.61, Ge24 2.61, Ge11 2.69", "Si159": "Cl161 2.04, Cl162 2.06, Cl163 2.06, Sn12 2.57", "Cl160": "Ge11 2.19"}, "loewdin_charges_e": {"Ge11": 0.26, "Sn12": 0.17, "Si159": 0.88, "Cl160": -0.27, "mean of all atoms": 0.03}, "gap_eV": {"r²SCAN+rVV10": 1.77, "HSE06-D3(BJ)": 2.16}, "dipole_e_Å": -0.17}]}, "structures": {"about": "Positions in Å of the reacting groups and the atoms that hold them, with the vacuum along +z. The slab is periodic in its plane, so two bonded atoms may be printed a cell apart. The minima and saddles are r²SCAN+rVV10's.", "the path's start": "Ge11 8.99 8.00 15.07; Sn12 11.58 8.00 16.00; Ge23 8.09 5.97 14.06; Ge24 11.91 6.06 14.14; Ge27 8.09 10.03 14.06; Ge28 11.91 9.94 14.14; Si159 8.19 8.01 19.03; Cl160 6.94 8.01 17.41; Cl161 7.06 8.02 20.70; Cl162 9.33 6.35 18.97; Cl163 9.34 9.67 18.96", "the saddle": "Ge11 8.86 8.00 15.06; Sn12 11.42 8.00 15.82; Ge23 8.07 5.93 14.06; Ge24 11.93 6.00 14.13; Ge27 8.07 10.07 14.06; Ge28 11.93 10.00 14.13; Si159 10.13 8.00 18.61; Cl160 8.25 8.00 17.50; Cl161 9.12 8.00 20.43; Cl162 11.09 6.19 18.80; Cl163 11.08 9.82 18.80", "the path's end": "Ge11 8.63 8.00 15.33; Sn12 11.31 8.00 15.50; Ge23 8.09 5.97 14.07; Ge24 11.92 5.91 14.06; Ge27 8.10 10.04 14.07; Ge28 11.92 10.09 14.06; Si159 12.51 8.00 17.77; Cl160 7.64 8.00 17.29; Cl161 11.26 8.00 19.38; Cl162 13.73 6.35 17.90; Cl163 13.73 9.65 17.90"}, "notes_on_the_results": {"doubts": ["Another proposed path, which might be lower, came to nothing in DFT. It reacted in another way first."]}, "run_times": ["relaxations with the learned potential PET-MAD and D3(BJ) (158 atoms): 48 s on 8 vCPUs (AMD EPYC).", "r²SCAN+rVV10 relaxation in our DFT code, with the learned potential PET-MAD choosing the steps, 8 runs (158 to 163 atoms): 99 to 947 s each on 16 vCPUs (AMD EPYC, Intel Xeon).", "r²SCAN+rVV10 single point in our DFT code, with a search for lower electronic states, 11 runs (158 to 163 atoms): 179 to 971 s each on 16 vCPUs (AMD EPYC, AMD EPYC 9755, Intel Xeon).", "search for the step's paths with the learned potential PET-MAD and D3(BJ) (163 atoms): 1,526 s on 16 vCPUs (AMD EPYC).", "r²SCAN+rVV10 relaxation of a molecule in our DFT code, with the learned potential PET-MAD choosing the steps (5 atoms): 13 s on 8 vCPUs (AMD EPYC).", "r²SCAN+rVV10 single point of a molecule in our DFT code, with a search for lower electronic states (5 atoms): 20 s on 8 vCPUs (AMD EPYC).", "r²SCAN+rVV10 search for saddles and their ends in our DFT code, with the learned potential PET-MAD choosing the steps (163 atoms): 8,985 s on 16 vCPUs (AMD EPYC).", "rev-vdW-DF2 single point of a molecule in our DFT code, with a search for lower electronic states (5 atoms): 12 s on 8 vCPUs (AMD EPYC).", "RPBE single point of a molecule in our DFT code, with a search for lower electronic states (5 atoms): 16 s on 8 vCPUs (Intel Xeon).", "HSE06-D3(BJ) single point of a molecule in our DFT code, with a search for lower electronic states (5 atoms): 14 s on 8 vCPUs (AMD EPYC).", "rev-vdW-DF2 single point in our DFT code, with a search for lower electronic states, 2 runs (158 to 163 atoms): 290 to 657 s each on 16 vCPUs (Intel Xeon, Intel Xeon 6975P-C).", "RPBE single point in our DFT code, with a search for lower electronic states, 2 runs (158 to 163 atoms): 180 to 321 s each on 16 vCPUs (AMD EPYC, Intel Xeon).", "HSE06-D3(BJ) single point in our DFT code, with a search for lower electronic states, 2 runs (158 to 163 atoms): 40 to 44 s each on one H100.", "rev-vdW-DF2 single points on 3 structures in our DFT code, with a search for lower electronic states (163 atoms): 1,679 s on 16 vCPUs (Intel Xeon).", "RPBE single points on 3 structures in our DFT code, with a search for lower electronic states (163 atoms): 757 s on 16 vCPUs (Intel Xeon).", "HSE06-D3(BJ) single points on 3 structures in our DFT code, with a search for lower electronic states (163 atoms): 136 s on one H100.", "r²SCAN+rVV10 force constants by finite differences in our DFT code, 4 runs (158 to 163 atoms): 1,089 to 3,882 s each on 16 vCPUs (AMD EPYC, AMD EPYC 9755, Intel Xeon).", "r²SCAN+rVV10 force constants by finite differences in our DFT code (5 atoms): 76 s on 8 vCPUs (AMD EPYC).", "search for the lowest product with the learned potential PET-MAD and D3(BJ) (163 atoms): 532 s on 16 vCPUs (AMD EPYC).", "ωB97M-V single point in our DFT code, with a search for lower electronic states (163 atoms): 131 s on one H100.", "single points of a molecule or a capped cluster in HSE06-D3(BJ), ωB97M-V, r²SCAN+rVV10, in a triple-zeta basis, in our DFT code, 2 runs (5 to 21 atoms): 7 to 44 s each on 8 vCPUs (AMD EPYC, AMD EPYC 9755).", "single points of a molecule or a capped cluster in HSE06-D3(BJ), ωB97M-V, r²SCAN+rVV10, in a triple-zeta basis, in our DFT code, 3 runs (26 atoms): 43 to 84 s each on 16 vCPUs (AMD EPYC, Intel Xeon)."]}